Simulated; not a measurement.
{"formula": "SrCd2Sb2", "space_group": "P-3m1", "property": "surface energy and band edges", "of": {"face": "(1 0 -1 2)", "termination": "half a plane of Sr, with Cd at 0.20 Å beneath it as cut"}, "method": {"name": "r²SCAN+rVV10 on a slab, with HSE06 for the band edges that are marked so", "program": "dft", "known_error": "In our tests on ten faces, ionisation energies were on average 0.4 eV off in HSE06 and 0.8 in r²SCAN, and up to 1.1 and 1.7 too low (MgO), and seven faces' affinities 0.3 and 0.4 eV off on average, and up to 0.9 and 1.2; the surface energy is untested."}, "notes": ["The cut leaves half of one plane on each side, and a face that ends in a whole plane can have very different values.", "The cut breaks 9.4 Sr–Sb (3.36 Å) and 3.7 Cd–Sb (2.88 Å) bonds per nm², besides 13.1 Sr–Cd (3.97 Å) and 1.9 Cd–Cd (3.41 Å) contacts, for the two new faces together.", "The slab is bare and stoichiometric. A learned potential (PET-OMat) chose its cut and starting positions, from which r²SCAN+rVV10 relaxed it, with its middle held. A reconstruction may have been missed.", "The remaining notes are on the crystal's structure and ground state.", "The ground state's two gaps alone don't show whether spin–orbit coupling has inverted the bands.", "With spin–orbit coupling a gap in r²SCAN+rVV10 is usually too narrow, unless the bands are inverted, so it needn't be nearer the real one than the gap without."], "caution": "Some of these results are doubtful; see the notes after them.", "values": {"surface_energy_J_per_m2": 0.66, "ionisation_energy_eV": 3.43, "electron_affinity_eV": 3.06, "ionisation_energy_hse06_eV": 3.49, "electron_affinity_hse06_eV": 2.85, "gap_at_face_eV": 0.38, "tensile_surface_stress_averaged_over_directions_N_per_m": 0.1, "outer_atoms_move_out_from_slab_middle_A": {"Sr": -0.21}}, "structure": {"cell": {"a": 4.723, "c": 7.816}, "sites": [["Sr", "1a", 0, 0, 0], ["Cd", "2d", "1/3", "2/3", 0.3691], ["Sb", "2d", "1/3", "2/3", 0.7496]], "relaxed_in": "r²SCAN+rVV10", "starting_structure": "a measured one from the Crystallography Open Database", "slab": {"atoms": 80, "thickness_A": 22.6, "surface_cell": {"a": 9.45, "b": 11.31, "gamma": 90.0}}}, "ground_state": {"method": "r²SCAN+rVV10", "program": "dft", "energy_above_hull_meV_per_atom": 0, "magnetic_order": "none"}, "notes_on_the_results": {"notes": ["The values leave out spin–orbit coupling, which takes the crystal's gap from 0.38 to 0.16 eV, and can move both band edges. If it inverts the bands, the real face may have states that cross the gap.", "Another cut of this face gives 0.62 J/m².", "The remaining notes are on the crystal's structure and ground state.", "In r²SCAN+rVV10, a gap as narrow as this crystal's is often half the real one, or less."]}, "run_times": {"this_property": ["The learned potential PET-OMat, first guess at the structure, which DFT may not use (5 atoms): 8 s on 4 vCPUs (AMD EPYC).", "The learned potential PET-OMat, screening and relaxations of candidate slabs, 3 runs (at most 128 atoms): from 27 s (1 face) to 3.3 min (12 faces) on 16 vCPUs, summing to 4.7 min.", "r²SCAN+rVV10 relaxation in a fixed cell, 2 runs (cell with vacuum): 23 s (10 atoms, 25 k-points, 4 steps) and 51 s (20 atoms, 15 k-points, 5 steps) on 4 vCPUs.", "r²SCAN+rVV10 relaxation in a fixed cell, 6 runs (cell with vacuum): from 8 s (15 atoms, 25 k-points, 2 steps) to 2.4 min (80 atoms, 6 k-points, 4 steps) on 16 vCPUs, summing to 5.5 min.", "r²SCAN+rVV10 single point, 9 runs: from 5 s (5 atoms, 180 k-points) to 79 s (20 atoms, 36 k-points, cell with vacuum) on 4 vCPUs, summing to 4.0 min.", "r²SCAN+rVV10 single point, 7 runs (cell with vacuum): from 18 s (30 atoms, 8 k-points) to 58 s (40 atoms, 18 k-points) on 16 vCPUs, summing to 4.4 min.", "r²SCAN+rVV10 single point with band energies, 4 runs (cell with vacuum): from 10 s (15 atoms, 36 k-points, bands at 12 k-points) to 98 s (80 atoms, 9 k-points, bands at 12 k-points) on 16 vCPUs, summing to 3.7 min.", "r²SCAN+rVV10 single point with band energies (5 atoms, 144 k-points, bands at 1 k-point): 11 s on 4 vCPUs (AMD EPYC).", "HSE06 single point with band energies (5 atoms, 144 k-points, bands at 3 k-points): 19 s on 16 vCPUs (AMD EPYC).", "HSE06 single point, 4 runs (cell with vacuum): from 21 s (10 atoms, 16 k-points) to 7.1 min (60 atoms, 4 k-points) on 16 vCPUs (Intel Xeon), summing to 12 min.", "Together these used 8.6 vCPU-hours.", "These runs were for 4 cuts of its faces together."]}}